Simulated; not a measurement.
{"material": "amorphous Al₂Sr₂O₅ on GaN", "family": "amorphous insulators on GaN and silicon carbide", "design": {"channel": "GaN", "host": "Al", "guest": "Sr", "share": 0.5, "nitrogen": 0}, "what": "one periodic stack of amorphous Al₂Sr₂O₅ and GaN(0001), with two interfaces", "formula": "Al26Ga120Sr26H18N120O74", "method": "Quenched from the melt with the learned potential PET-MAD, and partly relaxed in r²SCAN with the channel's inner planes held. The barriers use this stack's line-up, HSE06 edges for the channel, and dielectric-dependent PBE0 edges for the vibrating glass. The channel is two mirrored halves, whose backs are capped with hydrogen and face each other across a gap.", "check_against_measurements": {"summary": "Barriers for holes were compared with 18 photoemission values from three groups, mostly of simple oxides on GaN. A change of insulator within one group's values was 0.63 eV off, against 1.03 eV for predicting no change, but among the metal oxides alone it was hardly better than predicting no change. Barriers for electrons failed the same check (1.6 eV off, no better than no change), and oxynitrides, the interface's own dipole and the other properties are unchecked.", "properties": {"barrier for holes": {"bar": "missed, with an error in a change of 0.63 eV, where 0.5 was allowed and predicting no change gives 1.03", "least_change_taken_as_resolved": "0.65 eV"}}, "failed": {"barrier for electrons": "an error in a change of 1.63 eV, against a bar of 0.50 and 1.60 for predicting no change"}}, "known_limit": "Against 12 measured cases on GaN and SiC, ten of this method's conduction edges were within about 0.8 eV, as often high as low. MgO's was about 3 eV too low, and that of an oxide of Al and Ti 1.5 eV too high. So a change in the barrier for electrons between insulators was no better than predicting none.", "caveats": ["By our own rule, a cell is partly crystallised if its cations' strongest Bragg peak is over half a perfect crystal's. Glassy ones have 0.15 to 0.4 of it, and some lie between.", "The hybrid's gaps of these glasses can miss those of real films by about 2 eV either way. Silica's is 9.9 eV against a measured 8.9 (Afanas'ev and Stesmans, 2000), and MgO's barriers on GaN are 2.3 eV for holes and 0.1 for electrons, against a measured 1.2 and 2.8 (Supardan and colleagues, 2019)."], "against_photoemission": "This very pair wasn't compared. In the check's Al₂O₃ on GaN, the insulator's conduction edge over the channel's valence edge is 0.13 eV above the median of 3 series of measurements (whose values span 0.8 eV), and the barrier for holes is within 0.1 eV of the median of 2 series of measurements (whose values span 0.8 eV). In the check's Al₀.₆₄Ti₀.₃₆O₁.₆₈ on GaN, the insulator's conduction edge over the channel's valence edge is 1.55 eV above one group's measured value, and the barrier for holes is 0.66 eV above one group's measured value. This design may miss by another amount.", "quench_ps": 13.8, "partly_crystallised": false, "strongest_bragg_peak_of_the_cations": 0.195, "barriers_ev": {"electrons": 2.236, "holes": 0.755}, "r2scan_gap_at_one_k_point_ev": 1.426, "largest_force_left_ev_angstrom": 0.2, "structure_from_learned_potential": {"lattice_angstrom": [[9.567, 5.524, 0.0], [-9.567, 5.524, 0.0], [0.0, 0.0, 49.406]], "sites_fractional": [["Ga", 1.0, 0.5008, 0.5657], ["Ga", 0.1654, 0.8336, 0.5697], ["Ga", 0.9926, 0.9975, 0.5684], ["Ga", 0.164, 0.3298, 0.5663], ["Ga", 0.331, 0.6682, 0.5673], ["Ga", 0.3274, 0.1641, 0.5718], ["Ga", 0.501, 0.499, 0.5603], ["Ga", 0.6632, 0.8333, 0.5662], ["Ga", 0.5007, 0.9999, 0.5689], ["Ga", 0.6655, 0.3335, 0.5708], ["Ga", 0.8338, 0.6644, 0.5693], ["Ga", 0.8299, 0.1672, 0.5678], ["N", 0.1666, 0.6685, 0.5545], ["N", 0.3326, 0.0005, 0.5567], ["N", 0.1627, 0.1619, 0.5553], ["N", 0.3335, 0.5016, 0.555], ["N", 0.4972, 0.8317, 0.5543], ["N", 0.4954, 0.3289, 0.5556], ["N", 0.6681, 0.6674, 0.5544], ["N", 0.8283, 0.9998, 0.5544], ["N", 0.6637, 0.168, 0.5553], ["N", 0.8314, 0.4994, 0.5554], ["N", 0.9987, 0.832, 0.5556], ["N", 0.9987, 0.3336, 0.5537], ["Ga", 0.1666, 0.6677, 0.5151], ["Ga", 0.3331, 0.0, 0.5166], ["Ga", 0.1666, 0.1651, 0.5158], ["Ga", 0.3317, 0.5004, 0.5144], ["Ga", 0.4997, 0.8339, 0.5151], ["Ga", 0.4993, 0.3295, 0.5153], ["Ga", 0.6693, 0.6687, 0.5144], ["Ga", 0.8336, 0.0009, 0.5152], ["Ga", 0.6663, 0.1669, 0.5159], ["Ga", 0.8323, 0.4996, 0.5157], ["Ga", 0.0004, 0.8333, 0.516], ["Ga", 0.9992, 0.3329, 0.5148], ["N", 0.0, 0.5, 0.5024], ["N", 0.1667, 0.8333, 0.5024], ["N", 0.0, 0.0, 0.5024], ["N", 0.1667, 0.3333, 0.5024], ["N", 0.3333, 0.6667, 0.5024], ["N", 0.3333, 0.1667, 0.5024], ["N", 0.5, 0.5, 0.5024], ["N", 0.6667, 0.8333, 0.5024], ["N", 0.5, 0.0, 0.5024], ["N", 0.6667, 0.3333, 0.5024], ["N", 0.8333, 0.6667, 0.5024], ["N", 0.8333, 0.1667, 0.5024], ["Ga", 0.0, 0.5, 0.4628], ["Ga", 0.1667, 0.8333, 0.4628], ["Ga", 0.0, 0.0, 0.4628], ["Ga", 0.1667, 0.3333, 0.4628], ["Ga", 0.3333, 0.6667, 0.4628], ["Ga", 0.3333, 0.1667, 0.4628], ["Ga", 0.5, 0.5, 0.4628], ["Ga", 0.6667, 0.8333, 0.4628], ["Ga", 0.5, 0.0, 0.4628], ["Ga", 0.6667, 0.3333, 0.4628], ["Ga", 0.8333, 0.6667, 0.4628], ["Ga", 0.8333, 0.1667, 0.4628], ["N", 0.1667, 0.6667, 0.4498], ["N", 0.3333, 1.0, 0.4498], ["N", 0.1667, 0.1667, 0.4498], ["N", 0.3333, 0.5, 0.4498], ["N", 0.5, 0.8333, 0.4498], ["N", 0.5, 0.3333, 0.4498], ["N", 0.6667, 0.6667, 0.4498], ["N", 0.8333, 1.0, 0.4498], ["N", 0.6667, 0.1667, 0.4498], ["N", 0.8333, 0.5, 0.4498], ["N", 0.0, 0.8333, 0.4498], ["N", 1.0, 0.3333, 0.4498], ["Ga", 0.1667, 0.6667, 0.4102], ["Ga", 0.3333, 1.0, 0.4102], ["Ga", 0.1667, 0.1667, 0.4102], ["Ga", 0.3333, 0.5, 0.4102], ["Ga", 0.5, 0.8333, 0.4102], ["Ga", 0.5, 0.3333, 0.4102], ["Ga", 0.6667, 0.6667, 0.4102], ["Ga", 0.8333, 1.0, 0.4102], ["Ga", 0.6667, 0.1667, 0.4102], ["Ga", 0.8333, 0.5, 0.4102], ["Ga", 0.0, 0.8333, 0.4102], ["Ga", 1.0, 0.3333, 0.4102], ["N", 0.0, 0.5, 0.3972], ["N", 0.1667, 0.8333, 0.3972], ["N", 0.0, 0.0, 0.3972], ["N", 0.1667, 0.3333, 0.3972], ["N", 0.3333, 0.6667, 0.3972], ["N", 0.3333, 0.1667, 0.3972], ["N", 0.5, 0.5, 0.3972], ["N", 0.6667, 0.8333, 0.3972], ["N", 0.5, 0.0, 0.3972], ["N", 0.6667, 0.3333, 0.3972], ["N", 0.8333, 0.6667, 0.3972], ["N", 0.8333, 0.1667, 0.3972], ["Ga", 0.0, 0.5, 0.3576], ["Ga", 0.1667, 0.8333, 0.3576], ["Ga", 0.0, 0.0, 0.3576], ["Ga", 0.1667, 0.3333, 0.3576], ["Ga", 0.3333, 0.6667, 0.3576], ["Ga", 0.3333, 0.1667, 0.3576], ["Ga", 0.5, 0.5, 0.3576], ["Ga", 0.6667, 0.8333, 0.3576], ["Ga", 0.5, 0.0, 0.3576], ["Ga", 0.6667, 0.3333, 0.3576], ["Ga", 0.8333, 0.6667, 0.3576], ["Ga", 0.8333, 0.1667, 0.3576], ["N", 0.1667, 0.6667, 0.3447], ["N", 0.3333, 1.0, 0.3447], ["N", 0.1667, 0.1667, 0.3447], ["N", 0.3333, 0.5, 0.3447], ["N", 0.5, 0.8333, 0.3447], ["N", 0.5, 0.3333, 0.3447], ["N", 0.6667, 0.6667, 0.3447], ["N", 0.8333, 1.0, 0.3447], ["N", 0.6667, 0.1667, 0.3447], ["N", 0.8333, 0.5, 0.3447], ["N", 0.0, 0.8333, 0.3447], ["N", 1.0, 0.3333, 0.3447], ["H", 0.3333, 1.0, 0.324], ["H", 0.1667, 0.1667, 0.324], ["H", 0.3333, 0.5, 0.324], ["H", 0.5, 0.8333, 0.324], ["H", 0.6667, 0.6667, 0.324], ["H", 0.6667, 0.1667, 0.324], ["H", 0.8333, 0.5, 0.324], ["H", 0.0, 0.8333, 0.324], ["H", 1.0, 0.3333, 0.324], ["Ga", 0.0065, 0.5086, 0.0013], ["Ga", 0.1698, 0.8395, 0.9972], ["Ga", 0.0033, 0.0029, 0.0004], ["Ga", 0.1689, 0.3364, 0.0077], ["Ga", 0.3358, 0.6784, 0.9977], ["Ga", 0.3406, 0.1753, 0.0], ["Ga", 0.5088, 0.5104, 0.997], ["Ga", 0.672, 0.8391, 0.9997], ["Ga", 0.504, 0.0044, 0.0078], ["Ga", 0.6756, 0.341, 0.9991], ["Ga", 0.8361, 0.6721, 0.9986], ["Ga", 0.8377, 0.1683, 0.0004], ["N", 0.1714, 0.6767, 0.0129], ["N", 0.3359, 0.005, 0.0129], ["N", 0.1723, 0.1709, 0.0141], ["N", 0.3379, 0.5069, 0.011], ["N", 0.5048, 0.8374, 0.0135], ["N", 0.5074, 0.3425, 0.0115], ["N", 0.669, 0.6711, 0.013], ["N", 0.8381, 0.0043, 0.0134], ["N", 0.6716, 0.172, 0.0136], ["N", 0.8374, 0.5067, 0.0132], ["N", 0.0041, 0.8366, 0.0126], ["N", 0.0023, 0.337, 0.0143], ["Ga", 0.1676, 0.6688, 0.0521], ["Ga", 0.331, 0.9996, 0.0531], ["Ga", 0.1669, 0.1651, 0.0537], ["Ga", 0.3369, 0.5034, 0.0525], ["Ga", 0.5009, 0.8319, 0.0532], ["Ga", 0.5017, 0.3354, 0.0517], ["Ga", 0.6676, 0.667, 0.0521], ["Ga", 0.8338, 0.0, 0.0526], ["Ga", 0.669, 0.1694, 0.0535], ["Ga", 0.8337, 0.5017, 0.0524], ["Ga", 0.0002, 0.8326, 0.052], ["Ga", 0.9987, 0.3338, 0.0538], ["N", 0.0, 0.5, 0.0655], ["N", 0.1667, 0.8333, 0.0655], ["N", 0.0, 0.0, 0.0655], ["N", 0.1667, 0.3333, 0.0655], ["N", 0.3333, 0.6667, 0.0655], ["N", 0.3333, 0.1667, 0.0655], ["N", 0.5, 0.5, 0.0655], ["N", 0.6667, 0.8333, 0.0655], ["N", 0.5, 0.0, 0.0655], ["N", 0.6667, 0.3333, 0.0655], ["N", 0.8333, 0.6667, 0.0655], ["N", 0.8333, 0.1667, 0.0655], ["Ga", 0.0, 0.5, 0.1051], ["Ga", 0.1667, 0.8333, 0.1051], ["Ga", 0.0, 0.0, 0.1051], ["Ga", 0.1667, 0.3333, 0.1051], ["Ga", 0.3333, 0.6667, 0.1051], ["Ga", 0.3333, 0.1667, 0.1051], ["Ga", 0.5, 0.5, 0.1051], ["Ga", 0.6667, 0.8333, 0.1051], ["Ga", 0.5, 0.0, 0.1051], ["Ga", 0.6667, 0.3333, 0.1051], ["Ga", 0.8333, 0.6667, 0.1051], ["Ga", 0.8333, 0.1667, 0.1051], ["N", 0.1667, 0.6667, 0.1181], ["N", 0.3333, 1.0, 0.1181], ["N", 0.1667, 0.1667, 0.1181], ["N", 0.3333, 0.5, 0.1181], ["N", 0.5, 0.8333, 0.1181], ["N", 0.5, 0.3333, 0.1181], ["N", 0.6667, 0.6667, 0.1181], ["N", 0.8333, 1.0, 0.1181], ["N", 0.6667, 0.1667, 0.1181], ["N", 0.8333, 0.5, 0.1181], ["N", 0.0, 0.8333, 0.1181], ["N", 1.0, 0.3333, 0.1181], ["Ga", 0.1667, 0.6667, 0.1577], ["Ga", 0.3333, 1.0, 0.1577], ["Ga", 0.1667, 0.1667, 0.1577], ["Ga", 0.3333, 0.5, 0.1577], ["Ga", 0.5, 0.8333, 0.1577], ["Ga", 0.5, 0.3333, 0.1577], ["Ga", 0.6667, 0.6667, 0.1577], ["Ga", 0.8333, 1.0, 0.1577], ["Ga", 0.6667, 0.1667, 0.1577], ["Ga", 0.8333, 0.5, 0.1577], ["Ga", 0.0, 0.8333, 0.1577], ["Ga", 1.0, 0.3333, 0.1577], ["N", 0.0, 0.5, 0.1707], ["N", 0.1667, 0.8333, 0.1707], ["N", 0.0, 0.0, 0.1707], ["N", 0.1667, 0.3333, 0.1707], ["N", 0.3333, 0.6667, 0.1707], ["N", 0.3333, 0.1667, 0.1707], ["N", 0.5, 0.5, 0.1707], ["N", 0.6667, 0.8333, 0.1707], ["N", 0.5, 0.0, 0.1707], ["N", 0.6667, 0.3333, 0.1707], ["N", 0.8333, 0.6667, 0.1707], ["N", 0.8333, 0.1667, 0.1707], ["Ga", 0.0, 0.5, 0.2103], ["Ga", 0.1667, 0.8333, 0.2103], ["Ga", 0.0, 0.0, 0.2103], ["Ga", 0.1667, 0.3333, 0.2103], ["Ga", 0.3333, 0.6667, 0.2103], ["Ga", 0.3333, 0.1667, 0.2103], ["Ga", 0.5, 0.5, 0.2103], ["Ga", 0.6667, 0.8333, 0.2103], ["Ga", 0.5, 0.0, 0.2103], ["Ga", 0.6667, 0.3333, 0.2103], ["Ga", 0.8333, 0.6667, 0.2103], ["Ga", 0.8333, 0.1667, 0.2103], ["N", 0.1667, 0.6667, 0.2232], ["N", 0.3333, 1.0, 0.2232], ["N", 0.1667, 0.1667, 0.2232], ["N", 0.3333, 0.5, 0.2232], ["N", 0.5, 0.8333, 0.2232], ["N", 0.5, 0.3333, 0.2232], ["N", 0.6667, 0.6667, 0.2232], ["N", 0.8333, 1.0, 0.2232], ["N", 0.6667, 0.1667, 0.2232], ["N", 0.8333, 0.5, 0.2232], ["N", 0.0, 0.8333, 0.2232], ["N", 1.0, 0.3333, 0.2232], ["H", 0.3333, 1.0, 0.2439], ["H", 0.1667, 0.1667, 0.2439], ["H", 0.3333, 0.5, 0.2439], ["H", 0.5, 0.8333, 0.2439], ["H", 0.6667, 0.6667, 0.2439], ["H", 0.6667, 0.1667, 0.2439], ["H", 0.8333, 0.5, 0.2439], ["H", 0.0, 0.8333, 0.2439], ["H", 1.0, 0.3333, 0.2439], ["O", 0.9013, 0.3804, 0.9183], ["Sr", 0.8702, 0.024, 0.933], ["Sr", 0.5105, 0.1528, 0.6349], ["O", 0.2903, 0.5459, 0.6533], ["Al", 0.8065, 0.7112, 0.8878], ["O", 0.1749, 0.0607, 0.9146], ["O", 0.984, 0.0103, 0.7452], ["Sr", 0.2683, 0.69, 0.8641], ["O", 0.9606, 0.8154, 0.7002], ["O", 0.3166, 0.6225, 0.7491], ["O", 0.0604, 0.3136, 0.7666], ["O", 0.5208, 0.9805, 0.6054], ["O", 0.172, 0.1691, 0.6697], ["Al", 0.079, 0.3101, 0.8465], ["Al", 0.1555, 0.9317, 0.8891], ["Sr", 0.1669, 0.9729, 0.7706], ["Al", 0.421, 0.6766, 0.6735], ["O", 0.7436, 0.9111, 0.823], ["Sr", 0.6644, 0.915, 0.8723], ["Sr", 0.81, 0.0816, 0.6487], ["O", 0.6449, 0.1149, 0.7842], ["Sr", 0.2925, 0.5028, 0.9364], ["O", 0.8536, 0.5143, 0.7818], ["O", 0.6844, 0.8418, 0.9631], ["O", 0.1247, 0.4479, 0.701], ["O", 0.159, 0.3423, 0.6027], ["O", 0.2155, 0.3948, 0.8222], ["Al", 0.447, 0.084, 0.8682], ["O", 0.8255, 0.1341, 0.8914], ["O", 0.8206, 0.7104, 0.7513], ["Al", 0.0976, 0.2693, 0.7976], ["Al", 0.9721, 0.2959, 0.8988], ["Al", 0.1233, 0.4848, 0.6665], ["O", 0.0035, 0.4906, 0.9651], ["Sr", 0.5268, 0.0101, 0.6977], ["O", 0.8455, 0.1835, 0.9638], ["O", 0.3382, 0.7301, 0.6977], ["O", 0.5655, 0.8369, 0.7698], ["O", 0.31, 0.1844, 0.7203], ["Al", 0.5271, 0.1059, 0.7603], ["Al", 0.1663, 0.6652, 0.6195], ["Al", 0.801, 0.8114, 0.6171], ["O", 0.553, 0.2239, 0.8449], ["O", 0.4664, 0.3213, 0.6717], ["O", 0.7151, 0.7539, 0.9135], ["Al", 0.5013, 0.8252, 0.6186], ["Sr", 0.8242, 0.5047, 0.7305], ["Al", 0.3936, 0.7965, 0.7627], ["Sr", 0.1599, 0.801, 0.6922], ["O", 0.2936, 0.7838, 0.7916], ["O", 0.5122, 0.1455, 0.9013], ["O", 0.947, 0.9649, 0.6044], ["Sr", 0.101, 0.5579, 0.7794], ["O", 0.044, 0.4077, 0.8701], ["O", 0.2672, 0.0374, 0.8627], ["O", 0.3888, 0.6757, 0.9019], ["Sr", 0.5091, 0.9089, 0.8153], ["Sr", 0.5186, 0.3203, 0.9323], ["O", 0.6455, 0.8092, 0.6046], ["O", 0.0887, 0.2676, 0.9182], ["Al", 0.0105, 0.341, 0.6142], ["O", 0.5605, 0.442, 0.7262], ["O", 0.4881, 0.6953, 0.8399], ["O", 0.0864, 0.638, 0.7314], ["O", 0.1354, 0.1323, 0.8009], ["Sr", 0.9873, 0.6472, 0.9307], ["O", 0.4337, 0.195, 0.7712], ["Al", 0.65, 0.7252, 0.8261], ["Sr", 0.564, 0.6552, 0.7431], ["Sr", 0.8077, 0.0216, 0.778], ["Al", 0.1944, 0.2212, 0.8984], ["O", 0.9759, 0.8506, 0.8835], ["O", 0.4982, 0.5922, 0.6895], ["O", 0.178, 0.8731, 0.9601], ["O", 0.9826, 0.809, 0.8003], ["O", 0.0266, 0.5062, 0.604], ["O", 0.3333, 0.1705, 0.9632], ["Sr", 0.3134, 0.3537, 0.6374], ["Sr", 0.1135, 0.237, 0.7229], ["O", 0.5969, 0.215, 0.7314], ["Sr", 0.4953, 0.566, 0.8791], ["O", 0.5255, 0.5368, 0.9592], ["O", 0.3255, 0.0232, 0.6732], ["O", 0.8117, 0.6668, 0.6063], ["O", 0.8225, 0.6781, 0.9616], ["Al", 0.798, 0.7581, 0.6826], ["O", 0.7019, 0.3344, 0.9627], ["O", 0.8556, 0.196, 0.6041], ["O", 0.7709, 0.5466, 0.8985], ["O", 0.1884, 0.802, 0.9005], ["O", 0.3129, 0.162, 0.6084], ["O", 0.679, 0.1665, 0.666], ["O", 0.0336, 0.0253, 0.9643], ["O", 0.6737, 0.6275, 0.8012], ["Al", 0.4705, 0.2688, 0.7374], ["O", 0.3621, 0.3585, 0.9037], ["O", 0.128, 0.2022, 0.865], ["O", 0.3324, 0.6926, 0.6056], ["O", 0.0985, 0.6278, 0.6535], ["O", 0.7252, 0.7135, 0.8578], ["O", 0.1548, 0.8074, 0.607], ["O", 0.4058, 0.9438, 0.7455], ["Al", 0.3149, 0.1685, 0.6847], ["Sr", 0.3941, 0.8717, 0.9265], ["Sr", 0.8208, 0.4906, 0.6387], ["Al", 0.1796, 0.0291, 0.95], ["Al", 0.6826, 0.6955, 0.9481], ["Sr", 0.7463, 0.3111, 0.8098], ["O", 0.5217, 0.8279, 0.6535], ["Al", 0.8571, 0.3385, 0.9521], ["Sr", 0.3439, 0.2485, 0.8271], ["O", 0.6598, 0.3458, 0.6067], ["Sr", 0.9819, 0.953, 0.8359], ["Sr", 0.7333, 0.3268, 0.8818], ["O", 0.9495, 0.2328, 0.8203], ["O", 0.7357, 0.5739, 0.6799], ["O", 0.828, 0.8417, 0.6515], ["Al", 0.2157, 0.6006, 0.7205], ["Al", 0.8359, 0.6667, 0.786], ["O", 0.3392, 0.7037, 0.9622], ["Al", 0.8881, 0.854, 0.7288], ["Al", 0.559, 0.475, 0.6905], ["O", 0.0001, 0.3373, 0.6492], ["O", 0.463, 0.9358, 0.8626], ["Sr", 0.1234, 0.9811, 0.6357], ["O", 0.7407, 0.828, 0.7094]]}, "structure_after_r2scan": {"lattice_angstrom": [[9.567, 5.524, 0.0], [-9.567, 5.524, 0.0], [0.0, 0.0, 49.406]], "sites_fractional": [["Ga", 0.9977, 0.4975, 0.5661], ["Ga", 0.1632, 0.8306, 0.57], ["Ga", 0.988, 0.9927, 0.5693], ["Ga", 0.1629, 0.3269, 0.5668], ["Ga", 0.3278, 0.6658, 0.5673], ["Ga", 0.3239, 0.1605, 0.5715], ["Ga", 0.5003, 0.4983, 0.5608], ["Ga", 0.6609, 0.8298, 0.5661], ["Ga", 0.5002, 0.9979, 0.568], ["Ga", 0.6632, 0.3309, 0.5715], ["Ga", 0.8312, 0.6609, 0.5697], ["Ga", 0.829, 0.1657, 0.568], ["N", 0.1637, 0.6659, 0.5544], ["N", 0.3309, 0.9976, 0.5565], ["N", 0.1586, 0.158, 0.5555], ["N", 0.3316, 0.4994, 0.5551], ["N", 0.495, 0.8284, 0.554], ["N", 0.4934, 0.3272, 0.5558], ["N", 0.6671, 0.6656, 0.554], ["N", 0.8261, 0.9975, 0.5546], ["N", 0.6636, 0.1668, 0.5552], ["N", 0.8294, 0.4961, 0.5557], ["N", 0.9968, 0.8297, 0.5559], ["N", 0.9983, 0.3316, 0.5538], ["Ga", 0.166, 0.6675, 0.5153], ["Ga", 0.3326, 0.9995, 0.5166], ["Ga", 0.1657, 0.1644, 0.5161], ["Ga", 0.3315, 0.5002, 0.5148], ["Ga", 0.4995, 0.8334, 0.515], ["Ga", 0.4993, 0.3295, 0.5156], ["Ga", 0.669, 0.6683, 0.5145], ["Ga", 0.8335, 0.0008, 0.5154], ["Ga", 0.6666, 0.1671, 0.516], ["Ga", 0.8322, 0.4993, 0.5161], ["Ga", 0.0002, 0.833, 0.5164], ["Ga", 0.9993, 0.3329, 0.515], ["N", 0.0, 0.5, 0.5024], ["N", 0.1667, 0.8333, 0.5024], ["N", 0.0, 0.0, 0.5024], ["N", 0.1667, 0.3333, 0.5024], ["N", 0.3333, 0.6667, 0.5024], ["N", 0.3333, 0.1667, 0.5024], ["N", 0.5, 0.5, 0.5024], ["N", 0.6667, 0.8333, 0.5024], ["N", 0.5, 0.0, 0.5024], ["N", 0.6667, 0.3333, 0.5024], ["N", 0.8333, 0.6667, 0.5024], ["N", 0.8333, 0.1667, 0.5024], ["Ga", 0.0, 0.5, 0.4628], ["Ga", 0.1667, 0.8333, 0.4628], ["Ga", 0.0, 0.0, 0.4628], ["Ga", 0.1667, 0.3333, 0.4628], ["Ga", 0.3333, 0.6667, 0.4628], ["Ga", 0.3333, 0.1667, 0.4628], ["Ga", 0.5, 0.5, 0.4628], ["Ga", 0.6667, 0.8333, 0.4628], ["Ga", 0.5, 0.0, 0.4628], ["Ga", 0.6667, 0.3333, 0.4628], ["Ga", 0.8333, 0.6667, 0.4628], ["Ga", 0.8333, 0.1667, 0.4628], ["N", 0.1667, 0.6667, 0.4498], ["N", 0.3333, 1.0, 0.4498], ["N", 0.1667, 0.1667, 0.4498], ["N", 0.3333, 0.5, 0.4498], ["N", 0.5, 0.8333, 0.4498], ["N", 0.5, 0.3333, 0.4498], ["N", 0.6667, 0.6667, 0.4498], ["N", 0.8333, 1.0, 0.4498], ["N", 0.6667, 0.1667, 0.4498], ["N", 0.8333, 0.5, 0.4498], ["N", 0.0, 0.8333, 0.4498], ["N", 1.0, 0.3333, 0.4498], ["Ga", 0.1667, 0.6667, 0.4102], ["Ga", 0.3333, 1.0, 0.4102], ["Ga", 0.1667, 0.1667, 0.4102], ["Ga", 0.3333, 0.5, 0.4102], ["Ga", 0.5, 0.8333, 0.4102], ["Ga", 0.5, 0.3333, 0.4102], ["Ga", 0.6667, 0.6667, 0.4102], ["Ga", 0.8333, 1.0, 0.4102], ["Ga", 0.6667, 0.1667, 0.4102], ["Ga", 0.8333, 0.5, 0.4102], ["Ga", 0.0, 0.8333, 0.4102], ["Ga", 1.0, 0.3333, 0.4102], ["N", 0.0, 0.5, 0.3972], ["N", 0.1667, 0.8333, 0.3972], ["N", 0.0, 0.0, 0.3972], ["N", 0.1667, 0.3333, 0.3972], ["N", 0.3333, 0.6667, 0.3972], ["N", 0.3333, 0.1667, 0.3972], ["N", 0.5, 0.5, 0.3972], ["N", 0.6667, 0.8333, 0.3972], ["N", 0.5, 0.0, 0.3972], ["N", 0.6667, 0.3333, 0.3972], ["N", 0.8333, 0.6667, 0.3972], ["N", 0.8333, 0.1667, 0.3972], ["Ga", 0.0, 0.5, 0.3576], ["Ga", 0.1667, 0.8333, 0.3576], ["Ga", 0.0, 0.0, 0.3576], ["Ga", 0.1667, 0.3333, 0.3576], ["Ga", 0.3333, 0.6667, 0.3576], ["Ga", 0.3333, 0.1667, 0.3576], ["Ga", 0.5, 0.5, 0.3576], ["Ga", 0.6667, 0.8333, 0.3576], ["Ga", 0.5, 0.0, 0.3576], ["Ga", 0.6667, 0.3333, 0.3576], ["Ga", 0.8333, 0.6667, 0.3576], ["Ga", 0.8333, 0.1667, 0.3576], ["N", 0.1667, 0.6667, 0.3447], ["N", 0.3333, 1.0, 0.3447], ["N", 0.1667, 0.1667, 0.3447], ["N", 0.3333, 0.5, 0.3447], ["N", 0.5, 0.8333, 0.3447], ["N", 0.5, 0.3333, 0.3447], ["N", 0.6667, 0.6667, 0.3447], ["N", 0.8333, 1.0, 0.3447], ["N", 0.6667, 0.1667, 0.3447], ["N", 0.8333, 0.5, 0.3447], ["N", 0.0, 0.8333, 0.3447], ["N", 1.0, 0.3333, 0.3447], ["H", 0.3333, 1.0, 0.324], ["H", 0.1667, 0.1667, 0.324], ["H", 0.3333, 0.5, 0.324], ["H", 0.5, 0.8333, 0.324], ["H", 0.6667, 0.6667, 0.324], ["H", 0.6667, 0.1667, 0.324], ["H", 0.8333, 0.5, 0.324], ["H", 0.0, 0.8333, 0.324], ["H", 1.0, 0.3333, 0.324], ["Ga", 0.0047, 0.5051, 0.0008], ["Ga", 0.1683, 0.8355, 0.9973], ["Ga", 0.0025, 0.9997, 0.0003], ["Ga", 0.1679, 0.3342, 0.0073], ["Ga", 0.3342, 0.6736, 0.9966], ["Ga", 0.339, 0.1724, 0.9991], ["Ga", 0.5076, 0.5072, 0.9969], ["Ga", 0.6705, 0.8358, 0.9994], ["Ga", 0.5028, 0.0024, 0.0071], ["Ga", 0.6749, 0.3378, 0.9983], ["Ga", 0.835, 0.6691, 0.9987], ["Ga", 0.8364, 0.1648, 0.0002], ["N", 0.1708, 0.673, 0.0125], ["N", 0.3349, 0.003, 0.0128], ["N", 0.1716, 0.1687, 0.0138], ["N", 0.3376, 0.5043, 0.0112], ["N", 0.5029, 0.8348, 0.013], ["N", 0.5064, 0.339, 0.0111], ["N", 0.6679, 0.6685, 0.0131], ["N", 0.8371, 0.0011, 0.0133], ["N", 0.6708, 0.1696, 0.0135], ["N", 0.8361, 0.5035, 0.0131], ["N", 0.0031, 0.8334, 0.0128], ["N", 0.0011, 0.3342, 0.0142], ["Ga", 0.1675, 0.6684, 0.0518], ["Ga", 0.331, 0.9996, 0.0528], ["Ga", 0.1669, 0.165, 0.0533], ["Ga", 0.3367, 0.5031, 0.0521], ["Ga", 0.5006, 0.8316, 0.0528], ["Ga", 0.5016, 0.3351, 0.0513], ["Ga", 0.6674, 0.6667, 0.052], ["Ga", 0.8337, 0.9996, 0.0524], ["Ga", 0.6687, 0.1691, 0.0531], ["Ga", 0.8334, 0.5012, 0.0521], ["Ga", 0.9999, 0.8321, 0.0519], ["Ga", 0.9986, 0.3337, 0.0535], ["N", 0.0, 0.5, 0.0655], ["N", 0.1667, 0.8333, 0.0655], ["N", 0.0, 0.0, 0.0655], ["N", 0.1667, 0.3333, 0.0655], ["N", 0.3333, 0.6667, 0.0655], ["N", 0.3333, 0.1667, 0.0655], ["N", 0.5, 0.5, 0.0655], ["N", 0.6667, 0.8333, 0.0655], ["N", 0.5, 0.0, 0.0655], ["N", 0.6667, 0.3333, 0.0655], ["N", 0.8333, 0.6667, 0.0655], ["N", 0.8333, 0.1667, 0.0655], ["Ga", 0.0, 0.5, 0.1051], ["Ga", 0.1667, 0.8333, 0.1051], ["Ga", 0.0, 0.0, 0.1051], ["Ga", 0.1667, 0.3333, 0.1051], ["Ga", 0.3333, 0.6667, 0.1051], ["Ga", 0.3333, 0.1667, 0.1051], ["Ga", 0.5, 0.5, 0.1051], ["Ga", 0.6667, 0.8333, 0.1051], ["Ga", 0.5, 0.0, 0.1051], ["Ga", 0.6667, 0.3333, 0.1051], ["Ga", 0.8333, 0.6667, 0.1051], ["Ga", 0.8333, 0.1667, 0.1051], ["N", 0.1667, 0.6667, 0.1181], ["N", 0.3333, 1.0, 0.1181], ["N", 0.1667, 0.1667, 0.1181], ["N", 0.3333, 0.5, 0.1181], ["N", 0.5, 0.8333, 0.1181], ["N", 0.5, 0.3333, 0.1181], ["N", 0.6667, 0.6667, 0.1181], ["N", 0.8333, 1.0, 0.1181], ["N", 0.6667, 0.1667, 0.1181], ["N", 0.8333, 0.5, 0.1181], ["N", 0.0, 0.8333, 0.1181], ["N", 1.0, 0.3333, 0.1181], ["Ga", 0.1667, 0.6667, 0.1577], ["Ga", 0.3333, 1.0, 0.1577], ["Ga", 0.1667, 0.1667, 0.1577], ["Ga", 0.3333, 0.5, 0.1577], ["Ga", 0.5, 0.8333, 0.1577], ["Ga", 0.5, 0.3333, 0.1577], ["Ga", 0.6667, 0.6667, 0.1577], ["Ga", 0.8333, 1.0, 0.1577], ["Ga", 0.6667, 0.1667, 0.1577], ["Ga", 0.8333, 0.5, 0.1577], ["Ga", 0.0, 0.8333, 0.1577], ["Ga", 1.0, 0.3333, 0.1577], ["N", 0.0, 0.5, 0.1707], ["N", 0.1667, 0.8333, 0.1707], ["N", 0.0, 0.0, 0.1707], ["N", 0.1667, 0.3333, 0.1707], ["N", 0.3333, 0.6667, 0.1707], ["N", 0.3333, 0.1667, 0.1707], ["N", 0.5, 0.5, 0.1707], ["N", 0.6667, 0.8333, 0.1707], ["N", 0.5, 0.0, 0.1707], ["N", 0.6667, 0.3333, 0.1707], ["N", 0.8333, 0.6667, 0.1707], ["N", 0.8333, 0.1667, 0.1707], ["Ga", 0.0, 0.5, 0.2103], ["Ga", 0.1667, 0.8333, 0.2103], ["Ga", 0.0, 0.0, 0.2103], ["Ga", 0.1667, 0.3333, 0.2103], ["Ga", 0.3333, 0.6667, 0.2103], ["Ga", 0.3333, 0.1667, 0.2103], ["Ga", 0.5, 0.5, 0.2103], ["Ga", 0.6667, 0.8333, 0.2103], ["Ga", 0.5, 0.0, 0.2103], ["Ga", 0.6667, 0.3333, 0.2103], ["Ga", 0.8333, 0.6667, 0.2103], ["Ga", 0.8333, 0.1667, 0.2103], ["N", 0.1667, 0.6667, 0.2232], ["N", 0.3333, 1.0, 0.2232], ["N", 0.1667, 0.1667, 0.2232], ["N", 0.3333, 0.5, 0.2232], ["N", 0.5, 0.8333, 0.2232], ["N", 0.5, 0.3333, 0.2232], ["N", 0.6667, 0.6667, 0.2232], ["N", 0.8333, 1.0, 0.2232], ["N", 0.6667, 0.1667, 0.2232], ["N", 0.8333, 0.5, 0.2232], ["N", 0.0, 0.8333, 0.2232], ["N", 1.0, 0.3333, 0.2232], ["H", 0.3333, 1.0, 0.2439], ["H", 0.1667, 0.1667, 0.2439], ["H", 0.3333, 0.5, 0.2439], ["H", 0.5, 0.8333, 0.2439], ["H", 0.6667, 0.6667, 0.2439], ["H", 0.6667, 0.1667, 0.2439], ["H", 0.8333, 0.5, 0.2439], ["H", 0.0, 0.8333, 0.2439], ["H", 1.0, 0.3333, 0.2439], ["O", 0.9012, 0.3693, 0.9176], ["Sr", 0.867, 0.0128, 0.933], ["Sr", 0.4913, 0.1328, 0.6335], ["O", 0.2944, 0.5432, 0.6523], ["Al", 0.7815, 0.6771, 0.8878], ["O", 0.1571, 0.0337, 0.9142], ["O", 0.976, 0.0014, 0.7444], ["Sr", 0.2575, 0.683, 0.8639], ["O", 0.9467, 0.8108, 0.698], ["O", 0.3376, 0.6387, 0.7485], ["O", 0.1158, 0.3392, 0.7676], ["O", 0.5223, 0.9775, 0.6041], ["O", 0.1745, 0.168, 0.6696], ["Al", 0.0866, 0.2877, 0.8473], ["Al", 0.1383, 0.9028, 0.889], ["Sr", 0.1643, 0.9534, 0.7686], ["Al", 0.4313, 0.678, 0.6713], ["O", 0.7592, 0.9039, 0.8262], ["Sr", 0.6455, 0.8738, 0.876], ["Sr", 0.7996, 0.0699, 0.6472], ["O", 0.6682, 0.1275, 0.7842], ["Sr", 0.296, 0.4928, 0.9334], ["O", 0.8603, 0.5031, 0.7828], ["O", 0.6801, 0.8335, 0.9629], ["O", 0.139, 0.4475, 0.7015], ["O", 0.1617, 0.337, 0.6034], ["O", 0.2437, 0.3665, 0.827], ["Al", 0.4316, 0.0584, 0.8691], ["O", 0.8119, 0.1198, 0.8918], ["O", 0.835, 0.7031, 0.7517], ["Al", 0.1275, 0.2703, 0.7979], ["Al", 0.9669, 0.2787, 0.8983], ["Al", 0.1306, 0.4804, 0.6669], ["O", 0.9978, 0.4826, 0.9648], ["Sr", 0.5226, 0.0078, 0.6958], ["O", 0.8421, 0.1744, 0.9637], ["O", 0.3463, 0.7272, 0.6959], ["O", 0.5803, 0.8384, 0.7741], ["O", 0.3052, 0.1607, 0.7206], ["Al", 0.5516, 0.1188, 0.7599], ["Al", 0.1592, 0.6594, 0.62], ["Al", 0.7887, 0.7962, 0.6178], ["O", 0.5464, 0.1893, 0.8446], ["O", 0.465, 0.3074, 0.6726], ["O", 0.7217, 0.7487, 0.9142], ["Al", 0.4963, 0.8209, 0.6176], ["Sr", 0.8251, 0.4948, 0.7307], ["Al", 0.4181, 0.8103, 0.7627], ["Sr", 0.1437, 0.786, 0.6911], ["O", 0.3085, 0.8062, 0.7892], ["O", 0.4901, 0.1243, 0.9021], ["O", 0.9342, 0.9535, 0.6051], ["Sr", 0.1195, 0.571, 0.7784], ["O", 0.051, 0.3899, 0.8697], ["O", 0.251, 0.0024, 0.8621], ["O", 0.3921, 0.6579, 0.8979], ["Sr", 0.52, 0.9176, 0.8173], ["Sr", 0.5183, 0.3215, 0.9309], ["O", 0.6362, 0.7982, 0.6041], ["O", 0.0809, 0.2498, 0.9186], ["Al", 0.0146, 0.3376, 0.6149], ["O", 0.5323, 0.4346, 0.7261], ["O", 0.4853, 0.6949, 0.8352], ["O", 0.0954, 0.6359, 0.7309], ["O", 0.1427, 0.1186, 0.7988], ["Sr", 0.973, 0.6301, 0.9297], ["O", 0.4401, 0.1901, 0.7711], ["Al", 0.6516, 0.7197, 0.8257], ["Sr", 0.5724, 0.6426, 0.7525], ["Sr", 0.8219, 0.0163, 0.7812], ["Al", 0.1818, 0.1967, 0.899], ["O", 0.9587, 0.8071, 0.8819], ["O", 0.533, 0.5998, 0.6783], ["O", 0.1781, 0.8652, 0.9603], ["O", 0.9954, 0.7934, 0.8006], ["O", 0.0269, 0.4997, 0.604], ["O", 0.3288, 0.1647, 0.9623], ["Sr", 0.3275, 0.3551, 0.6374], ["Sr", 0.1187, 0.2313, 0.7237], ["O", 0.6099, 0.2329, 0.7313], ["Sr", 0.4384, 0.5104, 0.8672], ["O", 0.5233, 0.5292, 0.9592], ["O", 0.3162, 0.0095, 0.6726], ["O", 0.7998, 0.6551, 0.6059], ["O", 0.8192, 0.67, 0.962], ["Al", 0.7673, 0.7315, 0.6832], ["O", 0.6989, 0.3253, 0.9619], ["O", 0.8585, 0.1952, 0.6042], ["O", 0.7455, 0.5142, 0.9003], ["O", 0.1792, 0.7797, 0.9011], ["O", 0.3043, 0.1528, 0.608], ["O", 0.6807, 0.1766, 0.6636], ["O", 0.0316, 0.0161, 0.9643], ["O", 0.6828, 0.629, 0.7998], ["Al", 0.466, 0.2622, 0.7371], ["O", 0.3494, 0.3373, 0.9023], ["O", 0.1008, 0.163, 0.867], ["O", 0.3269, 0.6905, 0.6053], ["O", 0.0966, 0.6175, 0.6541], ["O", 0.6892, 0.6693, 0.8585], ["O", 0.1509, 0.8036, 0.6073], ["O", 0.4465, 0.9571, 0.7436], ["Al", 0.3105, 0.1563, 0.6847], ["Sr", 0.3896, 0.8589, 0.9252], ["Sr", 0.8026, 0.4269, 0.6453], ["Al", 0.1762, 0.0179, 0.9498], ["Al", 0.6803, 0.6877, 0.948], ["Sr", 0.7824, 0.3099, 0.8128], ["O", 0.5203, 0.8352, 0.6523], ["Al", 0.8552, 0.3291, 0.9515], ["Sr", 0.3716, 0.221, 0.8185], ["O", 0.6503, 0.3315, 0.6074], ["Sr", 0.9968, 0.9403, 0.8363], ["Sr", 0.7141, 0.2909, 0.8841], ["O", 0.9748, 0.2378, 0.8182], ["O", 0.74, 0.5518, 0.684], ["O", 0.805, 0.8249, 0.6524], ["Al", 0.2308, 0.6049, 0.7202], ["Al", 0.8461, 0.6573, 0.7863], ["O", 0.338, 0.6905, 0.961], ["Al", 0.8805, 0.8427, 0.7282], ["Al", 0.558, 0.4647, 0.6904], ["O", 0.9988, 0.3339, 0.65], ["O", 0.4558, 0.9148, 0.8654], ["Sr", 0.1113, 0.9755, 0.6366], ["O", 0.7186, 0.7966, 0.7126]]}, "definitions": "The barrier for holes is the channel's valence edge less the insulator's, and that for electrons is the insulator's conduction edge less the channel's. By our own rule, the glass's valence edge passes over one filled level for every 20 anions, which in oxides usually puts it 0.2 to 0.7 eV under the highest, and with nitrogen can put it further. Its conduction edge passes over up to as many empty levels that are spread over fewer than ten atoms.", "run_times": ["r²SCAN and HSE06 on the channel's crystal (4 atoms): 11 s on 16 vCPUs (Intel Xeon).", "melt, quench and vibrations of the glass with PET-MAD, 6 runs (108 atoms): 1,453 to 2,055 s each on 4 vCPUs (AMD EPYC).", "r²SCAN relaxation of the glass in the DFT code, 6 runs (108 atoms): 130 to 742 s each on 16 vCPUs (AMD EPYC).", "levels of the glass in the DFT code, once with HSE06 and twice with dielectric-dependent PBE0, 6 runs (108 atoms): 203 to 327 s each on 16 vCPUs (AMD EPYC).", "melt and quench of the insulator on the channel with PET-MAD, 10 runs (294 atoms): 889 to 1,935 s each on 16 vCPUs (AMD EPYC, Intel Xeon).", "r²SCAN relaxation of the stack in the DFT code, 10 runs (384 atoms): 499 to 1,219 s each on 16 vCPUs (AMD EPYC, Intel Xeon)."]}